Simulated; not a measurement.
{"material": "amorphous SiO₂/largely crystalline HfO₂ with an oxide layer of Tl", "family": "dipole layers between amorphous silica and largely crystalline hafnia", "design": {"dopant": "Tl", "codopant": null, "share": 50}, "added_cations_1e14_per_cm2": {"Tl": 7.26}, "method": "Learned potentials made this structure. NEP89 quenched the two films, and PET-MAD relaxed them, and then, with every mass set to 25 u, melted the middle of the stack at 5000 K, held it at 3200 K for 4.5 ps, cooled it to 1400 K in 9 ps and then to 100 K, and relaxed it. r²SCAN at 500 eV (PAW, Γ point, dipole correction) then relaxed it for up to 12 steps, towards 0.12 eV/Å. Atoms tagged 0 stayed where the potentials put them, and those tagged 2 moved as one body. The undoped stacks' and crystalline oxides' values were calculated beforehand in the DFT code, with the same PAW files. A threshold shift is the vacuum step of a blank, which is the same stack with a layer of HfO₂, less this stack's.", "check_against_measurements": "This method missed its check: for six elements, differences between mean shifts were 0.32 V off, where 0.25 was allowed and predicting no change gives 0.44. That supports a large change's direction, and not its size. The other quantities are unchecked. No measured shift was compared for Tl.", "limits": "There is no silicon channel, gate metal or fixed charge, and the layer was put at the interface by hand. The potentials have no explicit long-range electrostatics. PET-MAD's energies favour large dipoles more than r²SCAN's do, so it probably exaggerates differences between layers. The slab's free faces can set its gap. The melt's height is fixed by an assumed volume for each oxide, which the added thickness mostly repeats.", "note": "This is one small glass. Its step scatters from glass to glass by 0.6 to 1.2 V, depending on the layer, so only the mean of many is a prediction. A state's shares are as the DFT code divides it among the atoms, and another division would give other shares.", "zero_of_the_shifts": "The blank only adds HfO₂ to HfO₂, which should shift nothing, yet its vacuum step lies 0.26 ± 0.05 V from that of the stack with no layer, for an unknown cause. So the zero of these shifts is unsure by about that much, and those from the blank were mostly more negative than the measured ones.", "threshold_shift_of_all_cells_V": {"mean": -1.111, "standard_error": 0.082, "cells": 122, "mean_from_the_stack_with_no_layer": -0.859}, "r2SCAN": {"vacuum_step_hafnia_less_silica_eV": -1.501, "slab_gap_eV": 3.168, "highest_filled_state_shares": {"O": 0.57, "Si": 0.02, "Hf": 0.01, "Tl": 0.4}, "lowest_empty_state_shares": {"O": 0.34, "Si": 0.02, "Hf": 0.04, "Tl": 0.6}, "threshold_shift_V": 0.001, "largest_force_left_eV_per_angstrom": 0.34, "dopants": {"Tl": {"effective_coordination_number": 3.3, "oxygen_bond_angstrom": 2.612, "share_of_its_oxygens_on_Si": 0.5, "share_of_its_oxygens_on_Hf": 0.59}}, "Si_O_Si_bridges": 45, "oxygens_on_one_Si": 6, "O_O_bonds": 0}, "structure_from_the_learned_potentials": {"cell_angstrom": [10.5, 10.5, 29.0], "elements": "O Si O O O O Si O O O Si O O O Si O O Si O Si O Si O O O Si O Si Si O Si Si O O O O Si O O O O O Si O O O O O Si Si Si Si O O O O O O O O Si O O Si Si Si O O Si O Si O O Hf O Hf Hf Hf Hf O Hf O Hf Hf O O Hf O Hf O Hf O Hf O O Hf O O O Hf O Hf O O O O O O O O O O Hf O O O O O O O O O O O Hf Hf Hf O Hf O O Hf O O O O Hf O Hf O Hf O O O Tl O Tl Tl O Tl O Tl Tl O Tl Tl", "tags": "010100001001101001000101011101000010001111011110110101011011111010010011112211221221121212112222111112212221122121222111122212211112121112222121111111111111", "positions_angstrom": [[2.121, 7.28, 5.122], [6.388, 9.369, 9.663], [10.264, 1.556, 7.857], [3.302, 1.026, 14.376], [2.691, 8.242, 7.611], [8.355, 8.876, 6.676], [4.831, 10.38, 6.006], [0.05, 10.174, 5.896], [7.951, 2.092, 10.783], [6.27, 8.581, 8.244], [0.687, 0.964, 6.633], [2.175, 9.062, 10.6], [1.51, 2.592, 9.752], [10.127, 7.461, 5.493], [1.288, 7.782, 11.064], [0.096, 8.623, 7.909], [5.405, 4.219, 6.272], [5.298, 4.782, 9.924], [1.073, 3.748, 7.462], [0.381, 2.865, 8.616], [3.674, 9.359, 5.427], [9.044, 3.236, 10.899], [3.021, 3.514, 5.599], [7.711, 8.789, 10.445], [0.8, 4.905, 5.138], [5.067, 5.063, 14.337], [6.492, 5.269, 13.514], [2.528, 0.444, 13.098], [0.868, 6.426, 5.706], [5.806, 3.246, 9.794], [1.425, 3.586, 5.886], [3.498, 0.993, 8.228], [4.831, 1.484, 5.531], [4.603, 10.494, 7.598], [6.396, 0.499, 9.614], [6.742, 6.724, 6.514], [9.913, 8.779, 6.446], [4.023, 2.496, 7.83], [3.465, 0.615, 9.788], [1.758, 4.263, 11.888], [5.534, 1.717, 11.888], [8.472, 4.45, 11.804], [6.857, 8.356, 6.758], [3.836, 5.058, 10.6], [2.182, 6.815, 12.041], [9.665, 3.619, 9.434], [6.316, 5.615, 10.882], [1.055, 6.288, 7.324], [2.944, 5.358, 11.924], [7.324, 5.542, 12.125], [1.317, 7.613, 8.214], [8.65, 8.4, 11.751], [0.813, 2.128, 5.483], [10.258, 8.151, 11.468], [2.126, 0.716, 7.376], [3.708, 10.083, 12.323], [2.195, 1.694, 12.119], [6.137, 9.443, 5.762], [10.291, 2.602, 11.742], [1.238, 6.966, 9.674], [3.614, 9.8, 10.735], [1.237, 10.067, 13.424], [3.864, 5.187, 13.246], [5.452, 5.758, 6.885], [6.346, 1.866, 10.555], [3.242, 7.932, 6.094], [4.287, 6.706, 6.278], [4.977, 8.958, 10.432], [4.372, 2.923, 6.287], [5.309, 5.519, 8.492], [1.367, 2.792, 11.36], [8.058, 6.961, 12.3], [4.393, 4.636, 20.285], [5.245, 2.858, 16.911], [2.593, 3.415, 21.857], [4.343, 4.829, 22.343], [3.973, 6.021, 17.434], [9.49, 3.594, 19.656], [4.343, 10.076, 22.356], [6.097, 5.941, 22.063], [6.153, 8.583, 19.658], [9.592, 3.411, 21.861], [0.843, 4.826, 22.343], [2.369, 8.347, 19.861], [2.788, 6.552, 19.1], [2.593, 0.689, 22.06], [9.512, 8.481, 19.607], [4.342, 8.702, 23.828], [0.751, 0.448, 18.285], [7.839, 3.454, 23.816], [4.077, 0.466, 18.664], [5.157, 7.439, 18.362], [9.594, 2.16, 23.445], [2.592, 8.663, 21.873], [4.339, 3.457, 23.814], [0.844, 10.074, 22.356], [10.155, 7.581, 17.802], [7.794, 7.483, 19.376], [2.311, 1.628, 19.117], [0.818, 6.08, 18.285], [7.859, 9.925, 20.241], [7.845, 4.827, 22.346], [0.842, 6.261, 23.874], [9.88, 1.972, 18.523], [4.344, 1.018, 23.873], [6.09, 3.416, 21.859], [6.09, 8.664, 21.873], [0.981, 4.345, 19.981], [9.368, 9.999, 18.159], [0.844, 1.017, 23.875], [0.846, 3.455, 23.814], [2.077, 6.232, 16.739], [2.593, 7.408, 23.452], [5.901, 4.571, 17.906], [7.848, 6.26, 23.877], [9.593, 0.684, 22.065], [6.095, 0.689, 22.063], [0.619, 7.239, 20.058], [7.061, 2.014, 17.101], [7.709, 2.35, 19.806], [0.767, 9.807, 20.154], [9.594, 5.939, 22.059], [9.591, 8.66, 21.872], [4.343, 6.262, 23.872], [6.202, 3.798, 19.765], [7.842, 10.074, 22.358], [6.093, 2.165, 23.444], [5.12, 3.593, 15.052], [2.844, 3.498, 19.612], [7.904, 4.799, 20.234], [4.172, 1.191, 16.85], [2.594, 2.165, 23.442], [9.754, 4.753, 18.049], [2.592, 5.941, 22.058], [1.006, 0.388, 16.397], [4.257, 9.558, 20.248], [7.85, 0.8, 18.58], [7.843, 1.015, 23.878], [9.595, 7.407, 23.452], [0.843, 8.702, 23.828], [6.095, 7.41, 23.454], [4.877, 2.282, 19.206], [7.838, 8.701, 23.83], [3.368, 4.024, 17.731], [9.635, 0.777, 13.705], [4.851, 6.118, 15.546], [1.92, 2.581, 15.492], [5.847, 8.458, 13.407], [8.371, 9.436, 12.928], [10.296, 8.58, 15.434], [6.062, 10.213, 18.422], [5.836, 1.127, 14.016], [9.018, 3.354, 15.971], [2.534, 9.599, 18.277], [7.651, 6.455, 17.111], [2.996, 9.383, 15.654]]}, "structure_after_r2SCAN": {"cell_angstrom": [10.5, 10.5, 29.0], "elements": "O Si O O O O Si O O O Si O O O Si O O Si O Si O Si O O O Si O Si Si O Si Si O O O O Si O O O O O Si O O O O O Si Si Si Si O O O O O O O O Si O O Si Si Si O O Si O Si O O Hf O Hf Hf Hf Hf O Hf O Hf Hf O O Hf O Hf O Hf O Hf O O Hf O O O Hf O Hf O O O O O O O O O O Hf O O O O O O O O O O O Hf Hf Hf O Hf O O Hf O O O O Hf O Hf O Hf O O O Tl O Tl Tl O Tl O Tl Tl O Tl Tl", "tags": "010100001001101001000101011101000010001111011110110101011011111010010011112211221221121212112222111112212221122121222111122212211112121112222121111111111111", "positions_angstrom": [[2.121, 7.28, 5.122], [6.538, 9.477, 9.595], [10.264, 1.556, 7.857], [3.522, 1.414, 14.224], [2.691, 8.242, 7.611], [8.355, 8.876, 6.676], [4.831, 10.38, 6.006], [0.05, 10.174, 5.896], [8.0, 2.187, 10.87], [6.27, 8.581, 8.244], [0.687, 0.964, 6.633], [2.464, 8.947, 10.646], [1.502, 2.606, 9.78], [10.127, 7.461, 5.493], [1.443, 7.772, 11.051], [0.096, 8.623, 7.909], [5.405, 4.219, 6.272], [5.384, 4.85, 9.944], [1.073, 3.748, 7.462], [0.381, 2.865, 8.616], [3.674, 9.359, 5.427], [9.098, 3.334, 10.927], [3.021, 3.514, 5.599], [7.93, 8.973, 10.318], [0.8, 4.905, 5.138], [5.285, 5.418, 14.363], [6.643, 5.611, 13.45], [2.698, 0.491, 13.205], [0.868, 6.426, 5.706], [5.878, 3.31, 9.851], [1.425, 3.586, 5.886], [3.498, 0.993, 8.228], [4.831, 1.484, 5.531], [4.603, 10.494, 7.598], [6.567, 0.606, 9.44], [6.742, 6.724, 6.514], [9.913, 8.779, 6.446], [4.023, 2.496, 7.83], [3.501, 0.63, 9.797], [2.096, 4.04, 12.055], [5.598, 1.503, 11.745], [8.544, 4.598, 11.769], [6.857, 8.356, 6.758], [3.948, 5.122, 10.666], [2.144, 6.693, 12.073], [9.675, 3.641, 9.426], [6.427, 5.748, 10.806], [1.055, 6.288, 7.324], [3.077, 5.324, 12.01], [7.453, 5.756, 12.037], [1.317, 7.613, 8.214], [8.845, 8.589, 11.642], [0.813, 2.128, 5.483], [10.47, 8.323, 11.455], [2.126, 0.716, 7.376], [3.824, 10.114, 12.394], [1.946, 1.398, 12.076], [6.137, 9.443, 5.762], [10.34, 2.788, 11.814], [1.287, 6.973, 9.672], [3.792, 9.873, 10.799], [1.617, 9.994, 13.878], [4.018, 5.389, 13.324], [5.452, 5.758, 6.885], [6.445, 1.886, 10.49], [3.242, 7.932, 6.094], [4.287, 6.706, 6.278], [5.203, 9.121, 10.496], [4.372, 2.923, 6.287], [5.309, 5.519, 8.492], [1.408, 2.726, 11.405], [8.243, 7.146, 12.133], [4.812, 5.2, 20.38], [5.688, 3.377, 16.999], [3.026, 3.964, 21.95], [4.777, 5.378, 22.436], [4.379, 6.586, 17.497], [9.905, 4.168, 19.749], [4.776, 10.626, 22.45], [6.531, 6.49, 22.156], [6.568, 9.143, 19.727], [10.025, 3.96, 21.954], [1.276, 5.376, 22.436], [2.78, 8.937, 19.952], [3.198, 7.158, 19.133], [3.026, 1.238, 22.154], [9.936, 9.048, 19.687], [4.775, 9.252, 23.921], [1.174, 1.047, 18.347], [8.272, 4.003, 23.909], [4.493, 1.044, 18.749], [5.586, 8.0, 18.421], [10.027, 2.71, 23.538], [3.026, 9.212, 21.966], [4.773, 4.006, 23.907], [1.278, 10.624, 22.45], [10.53, 8.115, 17.891], [8.213, 8.053, 19.472], [2.743, 2.188, 19.247], [1.223, 6.662, 18.365], [8.288, 10.497, 20.332], [8.278, 5.376, 22.439], [1.276, 6.81, 23.967], [10.292, 2.555, 18.617], [4.777, 1.567, 23.966], [6.524, 3.966, 21.952], [6.524, 9.214, 21.966], [1.395, 4.919, 20.091], [9.815, 10.576, 18.255], [1.277, 1.566, 23.968], [1.279, 4.005, 23.907], [2.468, 6.854, 16.776], [3.027, 7.957, 23.545], [6.311, 5.104, 17.969], [8.282, 6.81, 23.97], [10.026, 1.233, 22.158], [6.529, 1.238, 22.156], [1.041, 7.803, 20.138], [7.485, 2.531, 17.159], [8.116, 2.93, 19.864], [1.201, 10.366, 20.26], [10.028, 6.488, 22.152], [10.025, 9.21, 21.965], [4.776, 6.811, 23.965], [6.615, 4.379, 19.847], [8.275, 10.624, 22.452], [6.527, 2.714, 23.537], [5.444, 3.976, 15.108], [3.25, 4.064, 19.706], [8.32, 5.362, 20.327], [4.579, 1.729, 16.916], [3.027, 2.715, 23.535], [10.167, 5.309, 18.129], [3.025, 6.49, 22.151], [1.495, 1.168, 16.5], [4.673, 10.121, 20.327], [8.291, 1.354, 18.674], [8.277, 1.565, 23.971], [10.028, 7.956, 23.545], [1.277, 9.252, 23.921], [6.528, 7.959, 23.547], [5.303, 2.853, 19.258], [8.272, 9.25, 23.923], [3.737, 4.624, 17.842], [9.893, 0.724, 14.065], [5.101, 6.518, 15.532], [2.362, 3.119, 15.399], [6.217, 8.827, 13.422], [8.596, 9.62, 12.827], [11.37, 7.748, 14.756], [6.49, 10.781, 18.513], [6.021, 1.522, 13.953], [9.532, 3.778, 16.104], [2.937, 10.182, 18.358], [8.193, 7.046, 17.185], [3.464, 9.928, 15.87]]}, "run_times": ["melt and quench of 2 cells with the learned potential PET-MAD, 64 runs (156 atoms): 1,839 to 5,260 s each on 4 vCPUs (AMD EPYC, Intel Xeon).", "r²SCAN relaxation, 122 runs (156 atoms): 89 to 1,435 s each on 16 vCPUs (AMD EPYC, Intel Xeon).", "HSE06 single point, 4 runs (156 atoms): 441 to 870 s each on 16 vCPUs (AMD EPYC, Intel Xeon)."]}